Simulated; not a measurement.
{"formula": "C4H14O8P2Zn", "space_group": "C2/c", "property": "electric field gradients and quadrupole couplings", "method": {"name": "r²SCAN+rVV10", "program": "dft", "known_error": "In our tests on 74 crystals, 83 quadrupole couplings of various elements lay typically 10% from the measured ones, and within 25% four times in five, though small ones can be far off."}, "notes": ["The gradients are for atoms at rest. Vzz is the tensor's principal value of largest size. A coupling is the size of eQVzz/h, for the isotope's tabulated quadrupole moment Q (Stone, IAEA, INDC(NDS)-0833, 2021). A site's number counts its element's sites in the structure's order.", "Our tests had no ²H. Where water or a CH₃, NH₃ or NH₄ group turns, a measured coupling is an average, and can be far smaller.", "The remaining notes are on the crystal's structure and ground state.", "The gap in r²SCAN+rVV10 is typically 20 to 30% too narrow, by our tests."], "caution": "Some of these results are doubtful; see the notes after them.", "structure": {"cell": {"a": 18.285, "b": 7.991, "c": 8.273, "beta": 116.03}, "sites": [["Zn", "4e", 0, 0.0588, 0.25], ["H", "8f", 0.0506, 0.3085, 0.0421], ["H", "8f", 0.1005, 0.3772, 0.9416], ["H", "8f", 0.1056, 0.4726, 0.6574], ["H", "8f", 0.1596, 0.2659, 0.3744], ["H", "8f", 0.1936, 0.0212, 0.5882], ["H", "8f", 0.2149, 0.3995, 0.5565], ["H", "8f", 0.2467, 0.1581, 0.7706], ["C", "8f", 0.1968, 0.1504, 0.6348], ["C", "8f", 0.2111, 0.2708, 0.5079], ["P", "8f", 0.1043, 0.1914, 0.6513], ["O", "8f", 0.0326, 0.198, 0.4634], ["O", "8f", 0.0945, 0.0671, 0.7785], ["O", "8f", 0.099, 0.3729, 0.0582], ["O", "8f", 0.112, 0.3695, 0.7392]], "relaxed_in": "r²SCAN+rVV10", "starting_structure": "a measured one from the Crystallography Open Database"}, "values": {"sites": {"Zn": {"Vzz_1e21_V_per_m2": -1.75, "asymmetry": 0.76, "Vzz_axis": "along a", "isotope": "67Zn", "quadrupole_coupling_size_MHz": 5.18, "highest_NQR_line_MHz": 1.42}, "H1": {"Vzz_1e21_V_per_m2": 3.36, "asymmetry": 0.14, "isotope": "2H", "quadrupole_coupling_size_MHz": 0.232, "highest_NQR_line_MHz": 0.182}, "H2": {"Vzz_1e21_V_per_m2": 3.54, "asymmetry": 0.12, "isotope": "2H", "quadrupole_coupling_size_MHz": 0.244, "highest_NQR_line_MHz": 0.191}, "H3": {"Vzz_1e21_V_per_m2": 1.69, "asymmetry": 0.18, "isotope": "2H", "quadrupole_coupling_size_MHz": 0.117, "highest_NQR_line_MHz": 0.093}, "H4": {"Vzz_1e21_V_per_m2": 2.73, "asymmetry": 0.03, "isotope": "2H", "quadrupole_coupling_size_MHz": 0.188, "highest_NQR_line_MHz": 0.143}, "H5": {"Vzz_1e21_V_per_m2": 2.71, "asymmetry": 0.03, "isotope": "2H", "quadrupole_coupling_size_MHz": 0.187, "highest_NQR_line_MHz": 0.142}, "H6": {"Vzz_1e21_V_per_m2": 2.72, "asymmetry": 0.04, "isotope": "2H", "quadrupole_coupling_size_MHz": 0.188, "highest_NQR_line_MHz": 0.143}, "H7": {"Vzz_1e21_V_per_m2": 2.72, "asymmetry": 0.02, "isotope": "2H", "quadrupole_coupling_size_MHz": 0.188, "highest_NQR_line_MHz": 0.142}, "C1": {"Vzz_1e21_V_per_m2": -0.48, "asymmetry": 0.79}, "C2": {"Vzz_1e21_V_per_m2": 0.91, "asymmetry": 0.93}, "P": {"Vzz_1e21_V_per_m2": -4.23, "asymmetry": 0.82}, "O1": {"Vzz_1e21_V_per_m2": 8.83, "asymmetry": 0.41, "isotope": "17O", "quadrupole_coupling_size_MHz": 5.46, "highest_NQR_line_MHz": 1.59}, "O2": {"Vzz_1e21_V_per_m2": 8.95, "asymmetry": 0.33, "isotope": "17O", "quadrupole_coupling_size_MHz": 5.54, "highest_NQR_line_MHz": 1.63}, "O3": {"Vzz_1e21_V_per_m2": -13.2, "asymmetry": 0.76, "isotope": "17O", "quadrupole_coupling_size_MHz": 8.16, "highest_NQR_line_MHz": 2.24}, "O4": {"Vzz_1e21_V_per_m2": 10.2, "asymmetry": 0.85, "isotope": "17O", "quadrupole_coupling_size_MHz": 6.3, "highest_NQR_line_MHz": 1.71}}}, "ground_state": {"method": "r²SCAN+rVV10", "program": "dft", "energy_above_hull_meV_per_atom": 42, "magnetic_order": "none"}, "notes_on_the_results": {"notes": ["Where the asymmetry is near 1, Vzz's sign and axis say little.", "The remaining notes are on the crystal's structure and ground state.", "Its volume ends 6% smaller than in the measured structure from which it began."]}, "run_times": {"this_property": ["r²SCAN+rVV10 single point with electric field gradients (58 atoms, 75 k-points): 25 s on 16 vCPUs (AMD EPYC)."]}}